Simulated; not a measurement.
{"formula": "NaAu(IO3)4", "space_group": "P1", "property": "point defect", "of": {"defect": "Mg on Na's site"}, "method": {"name": "r²SCAN supercell at one k-point, searched from several starting structures in PBEsol, corrected for its size, and set against HSE06's band edges", "program": "VASP 6.6.1, with our DFT code for the band edges and the permittivity, and pydefect 0.10.1 for the correction"}, "notes": ["Charges from +1 to −1 were calculated, in a supercell of 72 atoms whose images lie 10.4 Å apart. There, at one mean-value k-point, away from Γ, VASP relaxed eleven defect structures with PBEsol, and then, with r²SCAN, the best at each charge that the defect held. A relaxation stops, often at its first step in the second functional, once it is predicted to gain under 4 meV more in the first or 8 meV in the second, and that gain is counted. One that runs out of steps may have up to 50 meV left. The size correction (after Kumagai and Oba) uses a static permittivity of 7.1 to 10.3 by axis.", "Only the nearest neighbours are listed, so longer bonds may be left out.", "The remaining notes are on the crystal's structure and ground state.", "A real form can lie above another if it is made at high pressure or temperature. DFT can also misrank two forms, as r²SCAN puts rutile above anatase, and hcp Co above bcc.", "In our tests on compounds of Rh, Ir, Pd, Pt or Au with oxygen or a halogen, the gap in r²SCAN was typically 30 to 50% narrower than HSE06's, which may itself be too wide."], "caution": "Some of these results are doubtful; see the notes after them.", "structure": {"cell": {"a": 5.56, "b": 7.022, "c": 8.223, "alpha": 106.17, "beta": 95.71, "gamma": 110.17}, "sites": [["Na", "1a", -0.0083, -0.007, 0.0094], ["Au", "1a", 0.2297, 0.0044, 0.464], ["I", "1a", 0.3263, 0.6311, 0.1607], ["I", "1a", 0.331, 0.7065, 0.6967], ["I", "1a", 0.6397, 0.3518, 0.8476], ["I", "1a", 0.708, 0.3058, 0.3309], ["O", "1a", 0.0369, 0.382, 0.0881], ["O", "1a", 0.089, 0.7833, 0.5749], ["O", "1a", 0.1112, 0.7863, 0.2296], ["O", "1a", 0.1803, 0.7228, 0.8811], ["O", "1a", 0.3134, 0.233, 0.691], ["O", "1a", 0.3508, 0.2209, 0.3452], ["O", "1a", 0.4657, 0.6452, 0.3725], ["O", "1a", 0.4893, 0.3127, 0.0283], ["O", "1a", 0.6051, 0.9645, 0.7715], ["O", "1a", 0.6492, 0.6214, 0.8821], ["O", "1a", 0.7081, 0.046, 0.221], ["O", "1a", 0.8456, 0.3395, 0.5509]], "relaxed_in": "r²SCAN", "starting_structure": "a measured one from the Crystallography Open Database"}, "values": {"stable_charges": null, "transition_levels": null, "formation_energy_with_fermi_level_at_valence_band_top_eV": null, "formation_energy_with_fermi_level_in_mid_gap_eV": null}, "ground_state": {"method": "r²SCAN", "program": "our DFT code", "energy_above_hull_meV_per_atom": 7, "magnetic_order": "none"}, "notes_on_the_results": {"notes": ["The band edges are HSE06's, by our DFT code, 3.6 eV apart. Aligned by the mean electrostatic potential, HSE06's valence-band top lies 0.65 eV below r²SCAN's, and its conduction-band bottom 0.41 eV above r²SCAN's, whose gap is 2.53 eV with the supercell's settings. These values leave out spin–orbit coupling, which hardly changes the ground state's gap. Unless it is said below, a deep level stays put while those edges move, so its depth changes by that edge's shift.", "The defect's levels aren't settled, since at a charge of −1 the whole cell rearranged. Started from the same rearrangement, the perfect supercell gains nothing that matters in PBEsol, so the rearrangement is the defect's own, and reaches too far for this cell.", "The study goes on without counting those runs of the defect, so none of the numbers below is settled. That leaves no calculated state at a charge of −1, though one there may be stable. It may lie far lower, so any formation energy below may be far too high, and any charge beyond those that were calculated is a guess. As the Fermi level rises through the gap, the defect's charge goes from +1 to 0. (+1/0) lies 2.68 eV above the valence-band top and 0.91 eV below the conduction-band bottom. A missing state could only deepen the donor level.", "At a charge of +1, it has 5 O at 2.05 to 2.46 Å, where Na had 8 O at 2.49 to 2.90 Å (of which 3 O are now 2.81 to 3.53 Å away), and lies 0.5 Å off the site. At a charge of 0, with one unpaired electron and 54% of the atoms' spin on one Au, it has 6 O at 2.05 to 2.86 Å, where Na had 8 O at 2.49 to 2.90 Å (of which 2 O are now 3.00 to 3.55 Å away), and lies 0.6 Å off the site.", "Formation energy, not settled: 1.28 eV with the Fermi level in mid-gap (−0.52 eV at the valence-band top and 2.17 eV at the conduction-band bottom), with chemical potentials, counted from the elements at 0 K, of −7.06 eV for Mg and −3.90 eV for Na, in equilibrium with solid Au₂O₃ from the Materials Project, solid Mg(IO₃)₂ from the Materials Project and solid NaIO₃ from the Materials Project. By these energies the crystal can't form from I₂ and O₂ at 1000 K and 1 bar (−1.06 eV for I and −1.10 eV for O), so the growth that needs the least of those gases is taken, whether or not it is the best. Where the energy is below zero, the defect would form until it had moved the Fermi level.", "At a charge of 0 the defect can capture a hole from the valence-band top, which frees 2.68 eV. Its luminescence isn't settled, since its levels aren't, so these numbers are only for information. The atoms then move, by 5.0 amu^½ Å in mass-weighted distance, and give 1.07 eV to phonons, so the emission peaks at 1.62 eV. Of that relaxation, 0.17 eV is the correction for the cell's size, mostly for the ions' polarisation beyond it. The motion and its forces are only those within the cell. By the forces that set off that motion, the phonons' mean energy is 57 meV, and so the Huang–Rhys factor is 19. That makes the band 0.58 eV wide at half its height in the cold, and 0.65 eV at 300 K. The two states' parabolas cross 0.61 eV up, which is the classical barrier to capture without light. Any error in HSE06's gap passes into these energies.", "At a charge of −1 at least one starting structure didn't settle, or rearranged the whole cell, and is left out. At a charge of −1 the extra electrons spread widely from each of the search's usual starting structures that settled in PBEsol, whose conduction band lies too low. So four distorted starting structures were relaxed again at a k-point where that band lies 0.06 eV higher. The lowest structure that kept those electrons localised is the best at that charge back at the usual k-point, but its distortion reaches too far for this cell. A DX centre isn't ruled out.", "These further numbers aren't settled. A state at a charge of −1 isn't counted, since the whole cell rearranged. If it is counted, then by r²SCAN's own states, at +1, 0 and −1, (0/−1) lies 0.60 eV below the conduction-band bottom.", "The remaining notes are on the crystal's structure and ground state.", "The crystal lies 7 meV per atom above another structure of this formula, a measured one (COD 4336341) in space group P2_1/c."], "on_the_method": {"known_error": "Twenty donors' levels were 0.15 eV from measured ones on average, but the seven deeper than 0.1 eV were 0.4 off and the worst 1.4; formation energies were 0.5 eV off for Schottky and Frenkel pairs, nearly all in halides, and a like calculation of neutral oxygen vacancies was 0.8 eV off."}}, "run_times": {"this_property": ["Our DFT code, r²SCAN single point (18 atoms, 48 k-points): 43 s on 4 vCPUs (Intel Xeon).", "Our DFT code, HSE06 single point with band energies (18 atoms, 48 k-points, bands at 5 k-points): 3.5 min on 16 vCPUs (AMD EPYC).", "Our DFT code, r²SCAN single point with band energies (18 atoms, 72 k-points, bands at 4 k-points): 12 s on 16 vCPUs (AMD EPYC).", "Our DFT code, r²SCAN DFPT Γ-point phonons, permittivity and Born charges with their ground state (18 atoms, 60 k-points, further k-points of its own for the field's response): 1.8 min on 16 vCPUs (AMD EPYC).", "pydefect, finite-size charge corrections, 13 runs: 3 s each on 4 vCPUs (AMD EPYC), summing to 39 s.", "Its runs, timed or not, include those on the perfect crystal, and any on an element, but not those behind its hull of competing phases."]}}